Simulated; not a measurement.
{"defect": "a dangling bond on Si, backed by three Si (a centre of the Pb family)", "passivant": "Cl", "place": "1.0 Å into the Si₀.₇₅Ge₀.₂₅ from interface 1, strained Si₀.₇₅Ge₀.₂₅(110) under SiO₂", "stack": "SiO₂ on strained Si₀.₇₅Ge₀.₂₅(110)", "series": ["one dangling bond's passivants (at H121, a dangling bond on Si, backed by three Si (a centre of the Pb family)) in a stack of SiO₂ on strained Si₀.₇₅Ge₀.₂₅(110), by the passivant", "Cl on the dangling bonds in a stack of SiO₂ on strained Si₀.₇₅Ge₀.₂₅(110)"], "model": "The clean cell has 231 atoms and is 10.9 × 11.5 Å in the plane. It repeats 19 Å of Si₀.₇₅Ge₀.₂₅ and 12 Å of amorphous SiO₂, with no vacuum. In the plane the Si₀.₇₅Ge₀.₂₅ has r²SCAN's lattice constant of Si (a = 5.444 Å). The alloy has its share of Ge in each plane, at random, but its atoms that bond to the film's anions are all Si, and so are those that bear H. Its band edges are those of a 16-atom cell, which in r²SCAN lay within 0.06 eV (about 10% of the gap) of the mean of six random 64-atom ones. The film is one small, fully bonded network of about 2.3 g/cm³, which stands in for the glass. The channel's atoms with one, two and three bonds to O number 10, 1 and 0 at interface 1, and 10, 0 and 0 at interface 2. The cell has the bonds of a model of SiO₂ on Si(110). That is one of 48 networks that were annealed by switching bonds under a model of springs, with six H atoms on chosen sorts of site. The learned potential PET-MAD relaxed the lowest, and r²SCAN chose among eight for a low energy, a clean gap, a small field in the channel and a usual density. The cell was aged until 47 anneals and pushes with PET-MAD proposed nothing that r²SCAN put 0.01 eV lower. r²SCAN then relaxed its atoms and its period. A real interface has many local structures, and this is only one.", "method": "Plane-wave PAW DFT in our DFT code, with waves that fade out about a cutoff of 510 eV and end at 561, the one k-point (¼, ¼, ¼) and 0.01 eV of Gaussian smearing. The meta-GGA r²SCAN and the screened hybrid HSE06 each relaxed all the atoms, at a fixed lattice. The learned potential PET-MAD, which knows no charge, relaxed 10 starts of the bare defect and 40 with the passivant, and proposed their forms. Rough neutral single points, and then the relaxed states' orbitals, suggested which charges could be stable with the Fermi level between about -1.6 and 2.5 eV on HSE06's scale below. No charge past ±4 was tried, nor past ±2 in a cell that differs from the clean one only by an O atom or an added H. r²SCAN relaxed the likeliest forms, and any that were built by rule, with the charge +1, 0 or −1 when bare and 0 with the passivant. In each charge that the passivated one held, it also relaxed any new form among the lowest two that another learned potential found from those forms and 32 or more distortions. For the passivated defect that search had two rounds, whose starts and forms are counted together, repeats included. The second had more and other distortions, and handed up to twice as many forms to r²SCAN. HSE06 relaxed the lowest of them, and further starts. Each charge's lowest state was then solved again with a free spin and a search for lower electronic states. A charge counts only if it stays at the defect, and its periodic images are removed by this study's own solution of Komsa and Pasquarello's model for layered dielectrics. The single points are only of the charges that HSE06 holds. So small a cell can't show a shallow level. A layer's band edges are calculated apart, in the same functional on a k-mesh, and lined up by the potential at its inner atoms. They are the bulk material's, and lack a thin layer's confinement, though a monolayer's are those of the lone sheet. A crystal's have r²SCAN's shift from spin–orbit coupling, which nothing else has, and a glass's lie in the tails of its bands. No energy has vibrations or temperature.", "known_errors": "Against 10 measured activation energies of H₂'s reaction with dangling bonds and of the H's loss, with zero-point terms, HSE06 was 0.35 eV off on average (16% of their size). That missed our marks, but beat predicting no change between like cases. The others' mean misses were: HISS 0.36 eV (17%), r²SCAN 0.39 eV (18%). At the Si and Ge of a channel, its barriers counted from H₂ in the gas were on average 0.33 eV too low (21%), and its energies to free an H atom 0.48 eV too high (18%). Some of the measured barriers count from H₂ dissolved in the oxide, which could move that first error by 0.1 eV (6%) either way. Those are all in Si, SiGe, SiC or SiO₂, and no other material's, passivant's or step's energy was checked. r²SCAN's anharmonic X–H stretches were on average 2.6% from 12 measured ones, some of them on free surfaces. That failed our check, as it did no better between like cases than predicting no change. Against 10 measured levels of dangling bonds at Si and SiC under SiO₂, HSE06 was 0.58 eV off on average (28% of the gap). That failed our check, as it did no better between like cases than predicting no change. On Si its +1/0 levels were on average 0.31 eV too low (28%), and its 0/−1 levels 0.13 eV too high (12%). On SiC those of a C adatom over a second-layer C, which may not be the measured centre, were 2.01 eV too high (62%). Against 46 measured levels of main-group defects in bulk crystals, placed in the middle of such stacks' channels, HSE06 gave a value for 43, and was 0.13 eV off on average (7% of the gap). That missed our marks, but beat predicting no change between like cases. Against 24 measured levels of transition metals placed likewise, HSE06 was 0.18 eV off on average (13% of the gap). That passed our check. Against 9 measured levels in insulators, which are less surely assigned, HSE06 gave a value for 7, and was 0.54 eV off on average (8% of the insulator's calculated gap), mostly too low. That missed our marks, but beat predicting no change between like cases. Against 36 measured valence offsets at insulators, HSE06 was 0.73 eV off on average (36% of their size), mostly too low. That missed our marks, but beat predicting no change between like cases. HSE06's isotropic hyperfine couplings were a median of 22% from 9 measured ones. That missed our marks, but beat predicting no change between like cases. A 4×4 k-mesh moved r²SCAN's formation energies of seven defects by up to 0.03 eV (about 1%) in a stack on Si that is 12 Å wide, and a Si vacancy's by 0.18 eV (about 5%) in one of 11 Å. The search for forms had one round unless the method says two, and it can miss a lower one, above all in a glass. After one round, a harder search put some charge over 0.1 eV lower in r²SCAN in 18 of 70 random defects, by 0.55 eV on average (19% of those formation energies) and up to 1.3. After two, a third round did so in 8 of 50 others, by 0.47 eV on average (23% of those formation energies) and up to 1.0. A state with fewer than two unpaired electrons had our DFT code's light search for lower electronic states, and its standard one lowered none of 180 such states. In 139 defects, VASP's r²SCAN levels on the same structures differed by 0.02 eV on average (0.8% of the first layer's HSE06 gap). In 73 cases drawn at random, a wider search from another seed found a passivated form over 0.1 eV lower in r²SCAN for 21, by up to 3.44 eV (74% of its binding energy). In 69 cases, VASP's r²SCAN binding energy on the same structures differed by 0.03 eV on average (0.5%).", "notes": ["The stack was built round an H atom at this site, so a larger passivant may have less room than one that was there as the insulator grew.", "In each charge the search preferred forms in which the passivant stays as a cap on that atom. One with other bonds can be lower.", "Bare: At a level outside the gap of Si₀.₇₅Ge₀.₂₅, one of the two charges would in time give its carrier to those bands. It stays at the defect here, since this thin cell's gap is wider or its own atoms hold it.", "With the passivant: No other charge was run, as no form had an orbital at the defect that could take one in that range. This cell can't show a shallow level."], "conventions": "Edges, levels and orbitals count from each functional's own valence edge of Si₀.₇₅Ge₀.₂₅, where that layer comes nearest to the bare defect. A built-in field makes that edge vary with depth, which moves any energy that changes the charge. A binding energy is what it takes to remove the passivant, and a reaction energy is negative where passivation gives energy off. An energy at an edge or at mid-gap has the Fermi level there in Si₀.₇₅Ge₀.₂₅, and each defect in its lowest held charge. Atoms keep their numbers in the clean stack, added ones follow those, and z runs across the layers. Each near atom is at its periodic image nearest the defect, so a bond may cross the cell's edge. An IAO charge is an atom's charge in our DFT code's intrinsic atomic orbitals.", "band_edges_eV": {"HSE06": {"Si₀.₇₅Ge₀.₂₅": {"valence": 0.0, "conduction": 0.9}, "amorphous SiO₂": {"valence": -3.81, "conduction": 3.66}}, "HISS": {"Si₀.₇₅Ge₀.₂₅": {"valence": 0.0, "conduction": 1.16}, "amorphous SiO₂": {"valence": -4.32, "conduction": 4.23}}, "TASK": {"Si₀.₇₅Ge₀.₂₅": {"valence": 0.0, "conduction": 0.82}, "amorphous SiO₂": {"valence": -3.56, "conduction": 4.94}}, "r²SCAN": {"Si₀.₇₅Ge₀.₂₅": {"valence": 0.0, "conduction": 0.55}, "amorphous SiO₂": {"valence": -3.21, "conduction": 3.16}}, "G₀W₀ from HSE06, in the bulk crystal, on HSE06's scale, with no like correction to the defect's levels": {"known_error": "G₀W₀'s edges aren't shown to be better than the hybrids'. It has no vertex terms or vibrations, its gap of Si is 1.41 eV, or 26% over the 1.12 measured at room temperature, and a start from r²SCAN made seven crystals' gaps 6 to 15% narrower.", "Si₀.₇₅Ge₀.₂₅": {"valence": -0.55, "conduction": 0.61}}}, "binding_energy_eV": {"against a free Cl atom": {"with both in charge 0": {"HSE06": 3.72, "HISS": 3.78, "r²SCAN": 3.88}, "at the valence edge": {"HSE06": 3.72, "HISS": 3.78, "r²SCAN": 3.88}, "at mid-gap": {"HSE06": 3.72, "HISS": 3.78, "r²SCAN": 3.88}, "at the conduction edge": {"HSE06": 3.47, "HISS": 3.59, "r²SCAN": 3.73}}}, "reaction_energy_at_mid-gap_eV": {"exchanging atoms with Cl₂ molecules": {"HSE06": -2.42, "HISS": -2.57, "r²SCAN": -2.58}, "from HCl, giving off 1/2 H₂": {"HSE06": -1.44, "HISS": -1.56, "r²SCAN": -1.61}}, "effect on the gap of Si₀.₇₅Ge₀.₂₅": {"bare, it has a deep level in the gap; with the passivant, it is neutral across the gap": ["HSE06", "HISS", "r²SCAN"]}, "lowest_held_charges_as_the_Fermi_level_rises_through_that_gap": {"bare": {"HSE06": ["0", "−1"], "HISS": ["0", "−1"], "TASK": ["0", "−1"], "r²SCAN": ["0", "−1"]}, "passivated": {"HSE06": ["0"], "HISS": ["0"], "r²SCAN": ["0"]}}, "charge_transition_levels_eV": {"bare": {"+1/0": {"HSE06": -0.16, "HISS": -0.1, "TASK": -0.45, "r²SCAN": -0.32}, "0/−1": {"HSE06": 0.64, "HISS": 0.97, "TASK": 0.39, "r²SCAN": 0.41}}, "passivated": "No deep level was found."}, "agreement_of_the_functionals": {"spread_of_the_binding_energy_at_mid-gap": "0.16 eV, or 4% of HSE06's binding energy", "all_give_the_reaction_with_the_elements_one_sign": true, "all_give_one_effect_on_the_gap": true}, "bare_at_mid-gap_in_HSE06": [{"charge": "0", "net_spin_moment_mu_B": 1, "atoms": [{"atom": "Si110", "bonds_angstrom": {"Si120": 2.324, "Si111": 2.335, "Si99": 2.339}, "bond_angles_degrees": [110.1, 111.2, 112.5], "iao_charge": -0.1, "iao_charge_in_the_clean_stack": 0.02}], "largest_move_of_a_host_atom_angstrom": {"within 5 Å": 0.07, "beyond": 0.01}, "hirshfeld_spins": {"Si110": 0.57}, "hyperfine_couplings_MHz": [{"atom": "Si110", "isotope": "Si-29", "isotropic": -248.7, "principal_values": [-385.0, -181.1, -180.0]}, {"atom": "Si98", "isotope": "Si-29", "isotropic": -34.4, "principal_values": [-44.4, -30.1, -28.7]}, {"atom": "Si102", "isotope": "Si-29", "isotropic": -27.4, "principal_values": [-37.2, -23.0, -21.8]}, {"atom": "Si111", "isotope": "Si-29", "isotropic": 8.2, "principal_values": [0.9, 11.2, 12.7]}], "localised_orbitals": [{"eV": 1.01, "spin": "down", "filling": 0.0, "share_on_the_near_atoms": 0.74, "largest_shares": {"Si110": 0.4}}], "included_correction_for_periodic_images_eV": 0.0}], "passivated_in_HSE06": [{"charge": "0", "net_spin_moment_mu_B": 0, "atoms": [{"atom": "Cl232", "bonds_angstrom": {"Si110": 2.066}, "iao_charge": -0.27}, {"atom": "Si110", "bonds_angstrom": {"Cl232": 2.066, "Si120": 2.33, "Si111": 2.335, "Si99": 2.35}, "bond_angles_degrees": [105.1, 106.5, 106.7, 111.4, 112.1, 114.4], "iao_charge": 0.24, "iao_charge_in_the_clean_stack": 0.02}], "new_bonds_angstrom": {"Si110–Cl232": 2.07}, "largest_move_of_a_host_atom_angstrom": {"within 5 Å": 0.18, "beyond": 0.08}, "included_correction_for_periodic_images_eV": 0.0, "near_atoms_angstrom": {"Si110": [0.6, 0.02, -0.84], "Cl232": [-0.6, -0.02, 0.84], "Si111": [1.86, -1.95, -0.74], "Si120": [1.86, 1.98, -0.72], "Si99": [-0.85, 0.02, -2.7], "O179": [2.77, 1.94, 0.66], "O170": [2.81, -1.98, 0.6], "O227": [-0.54, -3.41, 0.84], "O186": [-2.68, 2.26, 0.63], "O197": [-2.86, -2.17, 0.75], "Si115": [0.35, -3.73, -0.52], "O223": [-0.57, -0.02, 3.82], "O182": [-1.21, 2.37, 2.84], "Si154": [-1.87, -3.03, 1.69], "Si157": [-1.74, 3.19, 1.56], "O222": [-1.67, -2.2, 3.05], "Si136": [-0.32, 1.57, 3.9], "Si102": [3.15, -1.89, -2.68], "Si98": [3.14, 1.95, -2.68]}}], "run_times": ["r²SCAN relaxation in our DFT code, 4 runs (230 to 231 atoms): 51 to 196 s each on 16 vCPUs (AMD EPYC, Intel Xeon).", "search of the defect's forms with the learned potential PET-MAD, 3 runs (230 to 231 atoms): 129 to 292 s each on 16 vCPUs (AMD EPYC, Intel Xeon).", "r²SCAN single point with a search for lower states in our DFT code, 4 runs (230 to 231 atoms): 142 to 342 s each on 16 vCPUs (AMD EPYC).", "r²SCAN rough single points on the proposed forms in our DFT code, 3 runs (230 to 231 atoms): 33 to 137 s each on 16 vCPUs (Intel Xeon, Intel Xeon 6975P-C).", "HSE06 relaxation in our DFT code (231 atoms): 279 s on 16 vCPUs (AMD EPYC).", "HSE06 single point with a search for lower states in our DFT code, 4 runs (230 to 231 atoms): 30 to 44 s each on one H200.", "HSE06 relaxation in our DFT code, 3 runs (230 atoms): 17 to 22 s each on one H200.", "HISS single point with a search for lower states in our DFT code, 4 runs (230 to 231 atoms): 48 to 68 s each on one H200.", "TASK single point with a search for lower states in our DFT code, 4 runs (230 to 231 atoms): 124 to 371 s each on 16 vCPUs (AMD EPYC, Intel Xeon).", "r²SCAN relaxation in our DFT code, 2 runs (231 atoms): 11 to 14 s each on one H100.", "relaxations with a learned potential, and not DFT, 2 runs (231 atoms): 7 to 8 s each on one shared H100.", "r²SCAN single point with a search for lower states in our DFT code (231 atoms): 12 s on one H100.", "HSE06 relaxation in our DFT code (231 atoms): 14 s on one H100.", "HSE06 single point with a search for lower states in our DFT code (231 atoms): 33 s on one H100.", "HISS single point with a search for lower states in our DFT code (231 atoms): 48 s on one H100."]}